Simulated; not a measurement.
{"material": "amorphous SiO₂/largely crystalline HfO₂ with an oxide layer of 75% Gd and 25% Li", "family": "dipole layers between amorphous silica and largely crystalline hafnia", "design": {"dopant": "Gd", "codopant": "Li", "share": 25}, "added_cations_1e14_per_cm2": {"Gd": 5.44, "Li": 1.81}, "method": "Learned potentials made this structure. NEP89 quenched the two films, and PET-MAD relaxed them, and then, with every mass set to 25 u, melted the middle of the stack at 5000 K, held it at 3200 K for 4.5 ps, cooled it to 1400 K in 9 ps and then to 100 K, and relaxed it. r²SCAN in VASP at 420 eV (PAW, Γ point, dipole correction) then relaxed it for up to 12 steps, towards 0.12 eV/Å. Atoms tagged 0 stayed where the potentials put them, and those tagged 2 moved as one body. A threshold shift is the vacuum step of a blank, which is the same stack with a layer of HfO₂, less this stack's. The learned potential is poor for open 4f shells, so it melted Y in place of Gd, and only the DFT relaxation tells the two apart. There Gd is trivalent, with its 4f electrons held in the core, so their levels are left out of the gap. Our DFT code has no PAW file of Eu, Gd or Yb with 4f in the core, so VASP calculated these cells. The undoped ones are our DFT code's.", "check_against_measurements": "This method missed its check: for six elements, differences between mean shifts were 0.32 V off, where 0.25 was allowed and predicting no change gives 0.44. That supports a large change's direction, and not its size. The other quantities are unchecked. Measured with Gd alone, in other stacks: about −0.35 V from a cap of unknown dose, though +0.11 V without the gate's silicon overlayer (Caraveo-Frescas et al., Applied Physics Letters, 2012). No measured shift was compared for Li.", "limits": "There is no silicon channel, gate metal or fixed charge, and the layer was put at the interface by hand. The potentials have no explicit long-range electrostatics. PET-MAD's energies favour large dipoles more than r²SCAN's do, so it probably exaggerates differences between layers. The slab's free faces can set its gap. The melt's height is fixed by an assumed volume for each oxide, which the added thickness mostly repeats.", "note": "This is one small glass. Its step scatters from glass to glass by 0.6 to 1.2 V, depending on the layer, so only the mean of many is a prediction. A state's shares are of its weight inside VASP's PAW spheres, and another division would give other shares.", "zero_of_the_shifts": "The blank only adds HfO₂ to HfO₂, which should shift nothing, yet its vacuum step lies 0.26 ± 0.05 V from that of the stack with no layer, for an unknown cause. So the zero of these shifts is unsure by about that much, and those from the blank were mostly more negative than the measured ones.", "threshold_shift_of_all_cells_V": {"mean": -0.629, "standard_error": 0.085, "cells": 126, "mean_from_the_stack_with_no_layer": -0.366}, "r2SCAN": {"vacuum_step_hafnia_less_silica_eV": -1.237, "slab_gap_eV": 3.588, "highest_filled_state_shares": {"O": 0.91, "Si": 0.0, "Hf": 0.06, "Gd": 0.02, "Li": 0.0}, "lowest_empty_state_shares": {"O": 0.15, "Si": 0.0, "Hf": 0.84, "Gd": 0.0, "Li": 0.0}, "threshold_shift_V": 0.147, "largest_force_left_eV_per_angstrom": 0.385, "dopants": {"Gd": {"effective_coordination_number": 5.29, "oxygen_bond_angstrom": 2.299, "share_of_its_oxygens_on_Si": 0.52, "share_of_its_oxygens_on_Hf": 0.56}, "Li": {"effective_coordination_number": 3.17, "oxygen_bond_angstrom": 2.048, "share_of_its_oxygens_on_Si": 1.0, "share_of_its_oxygens_on_Hf": 0.0}}, "Si_O_Si_bridges": 40, "oxygens_on_one_Si": 16, "O_O_bonds": 0}, "structure_from_the_learned_potentials": {"cell_angstrom": [10.5, 10.5, 29.0], "elements": "O O O Si O O Si Si O O O O O O Si O O Si Si O O O Si O O Si Si Si Si O O O Si Si O O O O O O O O O Si O Si O O O O O O Si Si Si O Si O Si O Si O O Si O Si Si O O O O O O O Hf Hf O O O Hf O O O Hf O Hf Hf O O O O Hf O Hf O O Hf O Hf O Hf O O Hf O Hf O O O O O O Hf O O O O Hf Hf Hf O O O O O Hf O Hf O O O Hf Hf Hf O O Hf O Hf O O O O O O Gd O O O O Li O Gd O Gd Gd O Gd Gd Li O O", "tags": "010101000100110001111001111100000010100001110011001100111000000011110011212111122111122221111111211112222122122221112211222111121211211221221121111111111111111111", "positions_angstrom": [[1.491, 1.993, 8.882], [9.644, 6.193, 11.885], [9.067, 2.102, 5.376], [3.515, 4.301, 11.972], [9.126, 8.83, 7.534], [1.566, 8.83, 12.375], [10.117, 4.784, 8.258], [3.852, 3.66, 6.545], [1.049, 8.034, 7.601], [5.677, 8.648, 9.443], [8.272, 7.332, 5.534], [5.706, 0.946, 8.103], [7.136, 2.163, 9.877], [0.266, 10.197, 8.959], [5.2, 6.271, 7.16], [8.322, 10.027, 5.339], [3.523, 3.583, 8.105], [0.525, 1.028, 9.826], [1.171, 3.882, 13.742], [7.628, 7.632, 10.763], [9.29, 8.641, 12.48], [2.605, 4.09, 5.633], [10.39, 8.672, 8.537], [1.478, 0.612, 11.063], [5.0, 7.575, 15.667], [8.251, 2.173, 11.149], [6.69, 8.958, 10.637], [9.762, 4.625, 11.401], [1.323, 4.971, 6.008], [8.034, 4.657, 5.73], [4.728, 7.453, 6.154], [4.507, 6.543, 8.607], [7.152, 0.854, 8.854], [3.943, 8.838, 6.45], [3.372, 8.287, 10.527], [4.949, 4.838, 6.456], [10.176, 4.703, 9.842], [9.481, 3.463, 7.554], [6.614, 1.457, 5.658], [8.233, 0.871, 7.635], [0.058, 4.29, 5.268], [7.522, 10.183, 9.908], [7.65, 8.649, 16.047], [4.212, 8.01, 9.232], [1.112, 4.947, 7.636], [1.286, 8.006, 5.988], [9.651, 1.664, 10.445], [3.95, 1.699, 10.029], [4.82, 10.1, 6.023], [6.773, 6.34, 7.421], [8.383, 3.771, 11.484], [10.092, 7.864, 9.903], [9.26, 3.594, 5.937], [5.319, 1.043, 6.513], [2.888, 2.769, 9.418], [3.593, 5.882, 12.235], [4.281, 1.298, 15.649], [9.29, 6.03, 7.619], [9.034, 8.709, 5.909], [0.013, 8.662, 5.26], [8.076, 6.075, 6.537], [2.578, 8.879, 5.6], [1.52, 6.485, 5.511], [8.101, 0.973, 6.012], [4.932, 3.507, 11.846], [1.862, 10.409, 12.496], [9.17, 7.64, 11.223], [2.668, 3.558, 13.225], [3.565, 8.89, 8.029], [4.25, 2.17, 6.117], [3.491, 10.462, 12.522], [0.447, 3.126, 15.018], [6.941, 5.439, 23.034], [6.994, 3.804, 19.753], [4.229, 5.676, 23.133], [9.575, 8.151, 16.622], [9.377, 9.391, 18.443], [2.522, 7.862, 14.568], [2.774, 1.798, 16.048], [4.345, 1.773, 23.173], [8.253, 0.324, 23.175], [8.845, 1.014, 15.186], [7.531, 2.546, 17.705], [6.254, 7.508, 17.15], [4.332, 10.187, 15.681], [7.01, 7.366, 22.347], [1.447, 3.632, 21.564], [5.307, 7.389, 23.566], [0.026, 3.556, 23.153], [6.353, 0.357, 19.691], [4.339, 3.375, 19.158], [0.529, 0.78, 15.591], [4.117, 0.656, 18.696], [10.168, 5.069, 15.937], [8.535, 1.229, 20.731], [0.994, 5.397, 14.336], [9.603, 9.147, 22.969], [0.098, 7.252, 19.807], [4.109, 5.361, 19.042], [2.717, 5.315, 17.742], [1.016, 5.622, 18.874], [8.069, 8.124, 23.74], [8.356, 6.249, 21.202], [9.219, 5.176, 22.727], [5.736, 2.023, 21.74], [3.268, 8.626, 16.209], [2.759, 2.183, 22.091], [4.939, 5.463, 21.318], [1.593, 9.828, 16.558], [2.375, 5.089, 22.57], [3.024, 0.065, 23.332], [8.528, 9.08, 21.258], [6.431, 3.945, 21.585], [5.914, 5.596, 17.942], [8.326, 6.736, 17.879], [6.628, 8.311, 19.021], [10.302, 6.836, 23.213], [4.218, 9.003, 22.803], [7.872, 4.565, 18.021], [4.843, 9.432, 19.476], [4.676, 3.724, 23.648], [5.537, 0.084, 23.293], [8.064, 3.363, 22.632], [9.898, 4.519, 18.023], [0.498, 6.651, 17.081], [8.708, 7.79, 19.639], [1.348, 0.228, 19.585], [9.43, 1.868, 22.51], [9.391, 6.723, 15.142], [0.251, 0.418, 23.12], [4.236, 8.107, 18.081], [5.789, 2.045, 18.719], [6.873, 0.183, 21.667], [9.969, 0.696, 19.2], [0.159, 1.577, 17.588], [2.922, 7.416, 23.029], [1.732, 0.287, 21.6], [2.566, 6.309, 20.148], [1.338, 6.894, 21.821], [5.843, 8.837, 21.4], [0.367, 1.889, 21.043], [0.124, 5.158, 21.167], [0.88, 8.863, 21.936], [3.449, 9.554, 20.982], [8.184, 4.401, 15.981], [3.752, 8.004, 12.676], [10.119, 9.285, 15.045], [0.269, 3.85, 12.367], [1.154, 0.688, 13.704], [2.675, 3.921, 10.563], [3.19, 10.376, 10.182], [1.672, 3.698, 19.564], [7.273, 2.43, 15.522], [6.039, 9.375, 12.059], [0.508, 7.521, 13.745], [2.388, 1.963, 18.268], [5.34, 1.956, 16.747], [8.176, 9.766, 14.063], [5.154, 1.345, 12.199], [5.434, 3.234, 10.001], [5.223, 1.736, 14.352], [7.583, 1.379, 12.385]]}, "structure_after_r2SCAN": {"cell_angstrom": [10.5, 10.5, 29.0], "elements": "O O O Si O O Si Si O O O O O O Si O O Si Si O O O Si O O Si Si Si Si O O O Si Si O O O O O O O O O Si O Si O O O O O O Si Si Si O Si O Si O Si O O Si O Si Si O O O O O O O Hf Hf O O O Hf O O O Hf O Hf Hf O O O O Hf O Hf O O Hf O Hf O Hf O O Hf O Hf O O O O O O Hf O O O O Hf Hf Hf O O O O O Hf O Hf O O O Hf Hf Hf O O Hf O Hf O O O O O O Gd O O O O Li O Gd O Gd Gd O Gd Gd Li O O", "tags": "010101000100110001111001111100000010100001110011001100111000000011110011212111122111122221111111211112222122122221112211222111121211211221221121111111111111111111", "positions_angstrom": [[1.491, 1.993, 8.882], [9.648, 6.174, 11.856], [9.067, 2.102, 5.376], [3.556, 4.36, 11.883], [9.126, 8.83, 7.534], [1.677, 8.879, 12.304], [10.117, 4.784, 8.258], [3.852, 3.66, 6.545], [1.049, 8.034, 7.601], [5.732, 8.647, 9.365], [8.272, 7.332, 5.534], [5.706, 0.946, 8.103], [7.135, 2.16, 9.883], [0.252, 10.189, 8.966], [5.2, 6.271, 7.16], [8.322, 10.027, 5.339], [3.523, 3.583, 8.105], [0.542, 1.024, 9.809], [1.247, 3.878, 13.646], [7.654, 7.582, 10.678], [9.349, 8.674, 12.34], [2.605, 4.09, 5.633], [10.39, 8.672, 8.537], [1.529, 0.631, 11.007], [5.052, 7.784, 15.32], [8.287, 2.169, 11.129], [6.733, 8.921, 10.582], [9.781, 4.612, 11.385], [1.323, 4.971, 6.008], [8.034, 4.657, 5.73], [4.728, 7.453, 6.154], [4.507, 6.543, 8.607], [7.152, 0.854, 8.854], [3.943, 8.838, 6.45], [3.498, 8.326, 10.564], [4.949, 4.838, 6.456], [10.169, 4.687, 9.829], [9.481, 3.463, 7.554], [6.614, 1.457, 5.658], [8.233, 0.871, 7.635], [0.058, 4.29, 5.268], [7.543, 10.185, 9.896], [7.641, 8.693, 15.826], [4.246, 8.021, 9.229], [1.112, 4.947, 7.636], [1.286, 8.006, 5.988], [9.668, 1.665, 10.418], [3.95, 1.709, 9.979], [4.82, 10.1, 6.023], [6.773, 6.34, 7.421], [8.403, 3.757, 11.496], [10.126, 7.797, 9.856], [9.26, 3.594, 5.937], [5.319, 1.043, 6.513], [2.874, 2.78, 9.406], [3.632, 5.93, 12.191], [4.339, 1.476, 15.369], [9.29, 6.03, 7.619], [9.034, 8.709, 5.909], [0.013, 8.662, 5.26], [8.076, 6.075, 6.537], [2.578, 8.879, 5.6], [1.52, 6.485, 5.511], [8.101, 0.973, 6.012], [4.983, 3.618, 11.651], [1.956, 10.452, 12.432], [9.188, 7.601, 11.159], [2.748, 3.578, 13.135], [3.565, 8.89, 8.029], [4.25, 2.17, 6.117], [3.58, 10.534, 12.436], [0.46, 3.142, 14.893], [7.009, 5.495, 22.755], [7.025, 3.871, 19.481], [4.297, 5.732, 22.855], [9.516, 8.171, 16.407], [9.415, 9.422, 18.189], [2.532, 7.935, 14.539], [2.898, 2.059, 15.819], [4.414, 1.83, 22.895], [8.321, 0.381, 22.897], [8.881, 1.036, 14.996], [7.587, 2.627, 17.452], [6.224, 7.558, 16.876], [4.339, 10.361, 15.293], [7.079, 7.423, 22.069], [1.515, 3.688, 21.286], [5.376, 7.445, 23.288], [0.095, 3.613, 22.874], [6.42, 0.412, 19.435], [4.404, 3.386, 18.848], [0.476, 0.842, 15.417], [4.214, 0.671, 18.385], [10.186, 5.135, 15.75], [8.595, 1.285, 20.473], [1.053, 5.405, 14.202], [9.672, 9.203, 22.69], [0.124, 7.311, 19.554], [4.113, 5.352, 18.766], [2.729, 5.386, 17.471], [1.05, 5.702, 18.625], [8.138, 8.181, 23.462], [8.424, 6.306, 20.924], [9.287, 5.232, 22.449], [5.804, 2.079, 21.462], [3.318, 8.864, 16.037], [2.828, 2.239, 21.813], [5.007, 5.52, 21.04], [1.741, 10.099, 16.395], [2.443, 5.145, 22.292], [3.092, 0.122, 23.054], [8.596, 9.136, 20.98], [6.499, 4.001, 21.307], [5.888, 5.651, 17.654], [8.31, 6.775, 17.643], [6.672, 8.377, 18.734], [10.37, 6.892, 22.935], [4.287, 9.059, 22.524], [7.887, 4.628, 17.77], [4.93, 9.489, 19.218], [4.744, 3.78, 23.369], [5.605, 0.14, 23.015], [8.132, 3.42, 22.353], [9.912, 4.6, 17.814], [0.486, 6.724, 16.861], [8.743, 7.838, 19.378], [1.38, 0.232, 19.332], [9.498, 1.924, 22.232], [9.38, 6.751, 14.936], [0.319, 0.475, 22.842], [4.308, 8.221, 17.776], [5.863, 2.08, 18.439], [6.941, 0.24, 21.389], [10.01, 0.718, 18.973], [0.14, 1.641, 17.391], [2.99, 7.473, 22.75], [1.801, 0.343, 21.321], [2.612, 6.391, 19.872], [1.407, 6.95, 21.543], [5.912, 8.894, 21.122], [0.437, 1.951, 20.756], [0.193, 5.213, 20.893], [0.949, 8.919, 21.658], [3.532, 9.638, 20.712], [8.225, 4.486, 15.75], [3.945, 8.028, 12.773], [10.171, 9.335, 14.931], [0.331, 3.822, 12.282], [1.217, 0.768, 13.592], [2.658, 3.955, 10.519], [3.214, 10.342, 10.139], [1.79, 3.803, 19.309], [7.325, 2.522, 15.226], [6.158, 9.32, 12.041], [0.587, 7.57, 13.626], [2.434, 1.971, 17.992], [5.465, 1.96, 16.486], [8.128, 9.783, 13.848], [5.207, 1.42, 11.996], [5.46, 3.381, 9.835], [5.258, 1.986, 14.098], [7.649, 1.354, 12.362]]}, "run_times": ["melt and quench of 2 cells with the learned potential PET-MAD, 64 runs (162 atoms): 2,185 to 7,418 s each on 4 vCPUs (AMD EPYC, Intel Xeon).", "r²SCAN relaxation in VASP, 126 runs (162 atoms): 1,263 to 5,955 s each on 16 vCPUs (AMD EPYC, Intel Xeon).", "HSE06 single point in VASP, 4 runs (162 atoms): 1,555 to 2,656 s each on 16 vCPUs (AMD EPYC)."]}